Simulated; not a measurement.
{"conductor": "WC (WC type)", "boundary": "(10-13) twin boundary", "disorientation_deg": 72, "series": ["The resistance of grain boundaries in WC (WC type): twins by 180° on planes through [1-210]", "The resistance of grain boundaries in WC (WC type): twins by 180° about the boundary's normal", "The resistance of the (10-13) twin boundary in WC type conductors"], "method": "Landauer transmission at zero bias between two semi-infinite perfect crystals, from plane-wave PAW DFT in our DFT code, in r²SCAN, PBEsol, LAK (the meta-GGA of Lebeda, Aschebrock and Kümmel) and PBEsol+SOC (with spin–orbit coupling), all on one structure. The junction's potential comes from a slab of 150 atoms, with about 25 Å or more of each crystal, k-points that span 57 Å or more, Fermi–Dirac occupations at 300 K and no search for lower electronic states. Each crystal's potential comes from a bulk run of its own. The plane waves fade out smoothly around 390 eV in r²SCAN, 390 eV in PBEsol, 570 eV in LAK and 390 eV in PBEsol+SOC. The conductance per area, G, is averaged over the electrons' energies at 300 K, with the atoms at rest, and is summed over 1,137 inequivalent k-points in r²SCAN, which the program refined. With G₁ and G₂ the perfect crystals' ballistic conductances, the specific resistance is 1/G − (1/G₁ + 1/G₂)/2, a formula that takes the arriving electrons' directions to be randomised. 1 fΩ m² is 10⁻¹⁵ Ω m². In r²SCAN, PBEsol, LAK and PBEsol+SOC we left out the program's second self-consistent run, at 300 K and on refined k-points.", "structure_found_by": "The clean boundary is flat, ordered and at 0 K. 641 trials on interatomic potentials, ranked by the learned potential PET-MAD, proposed its forms, at the crystal's own composition. r²SCAN relaxed the best in a periodic bicrystal, whose boundaries are about 12 Å apart, and this is the lowest that ended soundly, or the simplest that ties with it. It was then set between two perfect crystals at r²SCAN's lattice, which were held at the offset of that bicrystal's grains, and r²SCAN relaxed the 17 Å between them again, in a slab with about 7 Å or more of each.", "tests": "On 15 ordered grain boundaries in 11 conductors, 25 Å of each crystal in the slab changed the resistance by at most 0.5%. Relaxing a region about 10 Å thicker around each of those boundaries changed its resistance by at most 2%. As a second code, SIESTA with TBtrans repeated 200 of our smaller ordered boundaries in PBEsol, on the same structures and by the same formula. Of those, 95 had a guest, and 183 were drawn at random. It gave no result on 2 more. Our DFT code's whole resistance differed from SIESTA's by a median 1.3%, and by at most 20%.", "lab_check": "We found no usable measurement of the resistance of a boundary or fault in such a compound. On elemental metals' clean boundaries this method missed its lab check, as in earlier studies, since real polycrystals resisted up to several times as much.", "doubts": ["Some of these results are doubtful; see the notes after them."], "results": {"r²SCAN": {"specific_resistance_fOhm_m2": 9.53, "conductance_per_fOhm_m2": 0.07354, "perfect_crystal's_ballistic_conductance_per_fOhm_m2": 0.246, "percent_of_channels_reflected": 70.1, "program's_estimate_of_the_k_sum's_error_in_the_conductance_percent": 0.8}, "PBEsol": {"specific_resistance_fOhm_m2": 9.07, "conductance_per_fOhm_m2": 0.07847, "perfect_crystal's_ballistic_conductance_per_fOhm_m2": 0.272, "percent_of_channels_reflected": 71.2, "program's_estimate_of_the_k_sum's_error_in_the_conductance_percent": 0.8}, "LAK": {"specific_resistance_fOhm_m2": 10.0, "conductance_per_fOhm_m2": 0.06669, "perfect_crystal's_ballistic_conductance_per_fOhm_m2": 0.201, "percent_of_channels_reflected": 66.8, "program's_estimate_of_the_k_sum's_error_in_the_conductance_percent": 0.8}, "PBEsol+SOC": {"specific_resistance_fOhm_m2": 9.63, "conductance_per_fOhm_m2": 0.0733, "perfect_crystal's_ballistic_conductance_per_fOhm_m2": 0.249, "percent_of_channels_reflected": 70.6, "program's_estimate_of_the_k_sum's_error_in_the_conductance_percent": 0.8}}, "range_across_methods_as_percent_of_their_mean": 10.0, "resistivity_that_one_such_boundary_across_a_line_every_10_nm_would_add_uOhm_cm": {"r²SCAN": 95.3, "PBEsol": 90.7, "LAK": 100, "PBEsol+SOC": 96.3}, "copper_calculated_likewise": {"boundary": "Σ5 (210)[001] symmetric tilt boundary", "specific_resistance_fOhm_m2": {"r²SCAN": 0.142, "PBEsol": 0.14, "LAK": 0.146}, "this_boundary's_over_that": {"r²SCAN": 67, "PBEsol": 65, "LAK": 68}}, "the_boundary": {"about": "In r²SCAN, for the clean boundary in the periodic bicrystal. A bond joins unlike atoms within 2.75 Å. An atom is disturbed if its neighbours lie, as a root mean square, over a tenth of the shortest bond from their places in either grain.", "lattice_constants_A": [2.913, 2.913, 2.836], "energy_J_m2": 2.813, "excess_volume_A3_per_A2": 0.07, "repeat's_area_A2": 23.5, "the_boundary's_plane_is": "no mirror or glide plane", "disturbed_atoms_per_nm2": 46.7, "net_bonds_missing_per_nm2": 12.7, "shortest_distances_A": {"bicrystal": {"C–C": 1.52, "C–W": 2.08, "W–W": 2.69}, "bulk": {"C–C": 2.84, "C–W": 2.2, "W–W": 2.84}}}, "its_electrons": {"method": "r²SCAN", "percent_reflected_at_0.15_eV_below_the_Fermi_level_at_it_and_0.15_eV_above": [67, 70, 74], "least_and_most_Bader_charge_e": {"between_the_crystals": {"C": [-1.54, -1.09], "W": [0.98, 1.54]}, "in_the_lower_crystal": {"C": -1.49, "W": 1.49}}}, "structure": {"repeat_in_the_plane_A": [[2.9127, 0.0, 0.0], [-1.4563, 8.0812, 0.0]], "lower_crystal": {"fills_the_heights_below_A": 2.852, "vectors_A": [[-2.9127, 0.0, 0.0], [1.4563, -8.0812, 0.0], [-1.4563, 2.362, 0.8851]], "atoms_A": [["W", 1.456, 4.968, 4.254], ["C", 0.0, 5.258, 5.876]]}, "atoms_between_A": [["C", 0.0, 6.254, 3.222], ["W", 0.0, 2.603, 3.373], ["C", 0.0, 0.536, 4.112], ["W", 1.456, 4.965, 4.251], ["C", 1.456, 2.886, 4.999], ["W", 0.0, 7.334, 5.131], ["C", 0.0, 5.251, 5.867], ["W", 0.0, 1.605, 6.043], ["C", 1.456, 7.634, 6.769], ["W", 1.456, 3.954, 6.909], ["C", 1.456, 1.886, 7.697], ["W", 0.0, 6.351, 7.755], ["C", 0.0, 4.242, 8.489], ["W", 0.0, 0.613, 8.735], ["C", 1.456, 6.637, 9.369], ["W", 1.456, 2.985, 9.609], ["W", 0.0, 5.346, 10.292], ["C", 1.456, 0.871, 10.429], ["C", 0.0, 3.351, 11.22], ["W", 1.456, 7.513, 11.365], ["C", 1.456, 1.013, 11.947], ["W", 1.456, 4.475, 12.371], ["W", 0.0, 2.15, 13.103], ["C", 1.456, 6.527, 13.189], ["C", 0.0, 4.195, 13.955], ["W", 0.0, 7.813, 14.032], ["C", 1.456, 1.821, 14.755], ["W", 1.456, 5.476, 14.979], ["C", 1.456, 7.552, 15.684], ["W", 0.0, 3.093, 15.812], ["C", 0.0, 5.179, 16.586], ["W", 1.456, 0.748, 16.694], ["C", 1.456, 2.817, 17.444], ["W", 1.456, 6.469, 17.605], ["C", 0.0, 0.462, 18.333], ["W", 0.0, 4.101, 18.483], ["C", 0.0, 6.18, 19.226], ["W", 1.456, 1.743, 19.362]], "upper_crystal": {"fills_the_heights_above_A": 19.738, "vectors_A": [[2.9127, 0.0, 0.0], [-1.4563, 8.0812, 0.0], [1.4563, -2.362, 0.8851]], "atoms_A": [["W", 0.0, 3.113, 15.829], ["C", 1.456, 2.823, 17.452]]}}, "notes_on_the_results": {"doubts": ["In the transmission's longer slab r²SCAN leaves a force of 0.12 eV/Å on a relaxed atom."]}, "run_times": ["r²SCAN relaxation between two leads, in our DFT code (70 atoms): 80 s on 32 vCPUs (Intel Xeon).", "r²SCAN transmission in our DFT code (150 atoms): 2,519 s on 32 vCPUs (Intel Xeon).", "PBEsol transmission in our DFT code (150 atoms): 1,963 s on 32 vCPUs (Intel Xeon).", "LAK transmission in our DFT code (150 atoms): 4,933 s on 32 vCPUs (Intel Xeon).", "PBEsol+SOC transmission in our DFT code (150 atoms): 455 s on one H100."]}